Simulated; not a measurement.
{"formula": "Pr2O2Se", "space_group": "P-3m1", "property": "large polarons", "method": {"name": "r²SCAN, by Fröhlich's model and Feynman's solution of it, from the band masses, the Born charges and the vibrations at Γ", "program": "our DFT code", "known_error": "In our tests on six simple semiconductors and halides, the electrons' coupling lay within 20% of the value that follows from measurements in five (listed by Devreese, arXiv:cond-mat/0004497) and was half of it in CuCl (whose measured phonon we took from memory), and holes, edges of d or f bands and compounds of Pb, Bi or Po weren't tested; none of those tests used our PAW files with 4f in the core."}, "notes": ["Spin–orbit coupling is left out. Where an edge is made of the levels of Se, other than s levels, it can change that carrier's mass severalfold, and the other values change with the mass.", "With 4f held in the core, the band edges are those of the other electrons, and the real crystal may have a 4f level between them.", "Masses are in electron masses, at the polar phonons' energy from each band edge, and α is the Fröhlich coupling. The model leaves out short-range forces, which can trap a carrier whatever its α.", "The remaining notes are on the crystal's structure and ground state.", "Pr is calculated as trivalent, with its 4f electrons held in the core, so their moment and levels are left out. Its PAW file is pslibrary's, regenerated with an added f projector that was set by agreement with VASP.", "Pr's filled 4f level can really lie above the anions' bands, and narrow the gap greatly.", "The gap in r²SCAN is usually too narrow, unless a real 4f level lies inside it."], "caution": "The crystal's structure or ground state is in some doubt; see the notes after the results.", "structure": {"cell": {"a": 4.047, "c": 7.104}, "sites": [["Pr", "2d", "1/3", "2/3", 0.288], ["O", "2d", "1/3", "2/3", 0.6256], ["Se", "1a", 0, 0, 0]], "relaxed_in": "r²SCAN", "starting_structure": "a measured one from the Crystallography Open Database"}, "values": {"electron_frohlich_coupling": 1.61, "electron_polaron_binding_meV": 80, "electron_polaron_mass_m_e": 0.84, "hole_frohlich_coupling": 2.04, "hole_polaron_binding_meV": 103, "hole_polaron_mass_m_e": 1.5, "mean_longitudinal_polar_phonon_meV": 49}, "ground_state": {"method": "r²SCAN", "program": "our DFT code", "energy_above_hull_meV_per_atom": 0, "magnetic_order_without_4f_moments": "none"}, "notes_on_the_results": {"notes": ["ε∞ is 5.20 and ε₀ is 13.7, and 1/ε∞ − 1/ε₀, as a mean over directions, is 0.120. The longitudinal polar modes that screen most lie between 22 and 64 meV.", "Electrons, at K: the conductivity mass is 0.62, and α uses ⟨√m⟩² = 0.62. Summed over the polar modes, α is 1.61, and with a mean phonon of 49 meV the length √(ħ/2mω) is 11.2 Å. The polaron is bound by 80.2 meV, and its mass is 0.84.", "Holes, at A: the conductivity mass is 0.93, and α uses ⟨√m⟩² = 1.0, over 2 bands. Summed over the polar modes, α is 2.04, and with a mean phonon of 49 meV the length √(ħ/2mω) is 8.8 Å. The polaron is bound by 103 meV, and its mass is 1.5. With the band's anisotropy, the coupling is taken to add to the polaron's mass as α = 2.29 would in a round band. The bands' mixing, which is left out, would make the polaron heavier. By direction and band, the masses run from about 0.42 to 5.3 or more, so one mass stands for them only roughly.", "The remaining notes are on the crystal's structure and ground state.", "Learned potentials relaxed some other structures of this formula and put them higher, and DFT didn't calculate them, so one may still be lower."]}, "run_times": {"this_property": ["Our DFT code, r²SCAN DFPT Γ-point phonons, permittivity and Born charges with their ground state (5 atoms, 144 k-points, 144-point k-mesh for the field's response in a reduced basis, 600-point k-mesh for the sum of the electric susceptibility): 3.6 min on 4 vCPUs (Intel Xeon).", "Our DFT code, r²SCAN single point with band energies, 2 runs (5 atoms, 144 k-points): 10 s (bands at 56 k-points) and 11 s (bands at 70 k-points) on 4 vCPUs (Intel Xeon).", "Together these used 16 vCPU-minutes."]}}